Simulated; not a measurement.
{"formula": "Li4Ge", "space_group": "P2_13", "property": "refractive index and optical absorption", "method": {"name": "r²SCAN by independent particles, moved to HSE06's gap, without excitons, local fields, phonons or spin–orbit coupling", "program": "dft", "known_error": "In our tests on 54 crystals with direct gaps over 1.2 eV, it missed the refractive index measured below the gap by 3% on average, while Abbe numbers were about a quarter too high, and absorption near the edge was often only half the measured."}, "notes": ["Coordinates of k are in the reciprocal axes of the conventional cell."], "caution": "Some of these results are doubtful; see the notes after them.", "values": {"refractive_index_at_long_wavelengths": 4.19, "electronic_permittivity": 17.5, "refractive_index_at_589_nm": 4.68, "abbe_number": null, "onset_of_direct_absorption_at_1_per_μm_eV": 0.84, "onset_above_band_gap_eV": 0.39, "onset_of_direct_absorption_at_10_per_μm_eV": 1.2, "direct_absorption_at_589_nm_per_μm": 70, "efficiency_of_an_ideal_solar_cell_0.5_μm_thick_by_direct_absorption_percent": 9.1}, "structure": {"cell": {"a": 6.866}, "sites": [["Li", "4a", 0.3135, 0.3135, 0.3135], ["Li", "12b", 0.0666, 0.6242, 0.2041], ["Ge", "4a", 0.9502, 0.9502, 0.9502]], "relaxed_in": "r²SCAN", "starting_structure": "a calculated one from the Open Quantum Materials Database"}, "ground_state": {"method": "r²SCAN", "program": "dft", "energy_above_hull_meV_per_atom": 3, "magnetic_order": "none"}, "notes_on_the_results": {"notes": ["Every transition is moved up by 0.17 eV, which makes the least direct gap 0.83 eV, as in HSE06. The band gap in HSE06 is 0.44 eV, and without phonons nothing is absorbed between the two.", "The transition across r²SCAN's least direct gap, at a point near k = (0.19, 0.12, 0), is weak: its Kane energy 2|p|²/m is 0.30 eV, as a mean over polarisations. The first transition at that point whose mean Kane energy is 1 eV or more lies 0.99 eV higher.", "Up to 8 eV, the mean ε₂, smoothed by 0.1 eV, has peaks of 29 at 2.1 eV and 6.2 at 4.3 eV.", "Light of 589 nm lies above the direct gap, so the index there is the real part of a complex one, which we haven't tested and which can change fast with the wavelength. The index doesn't rise from 656 nm to 486, where it is 4.86 and 3.37, so it has no Abbe number.", "Sunlight (AM1.5G) offers 66.8 mA/cm² above the band gap of 0.44 eV, of which a film 500 nm thick on a mirror, with no reflection at its front, absorbs 52.5 by direct transitions. With only the radiative loss of a perfect absorber with that gap, a film's efficiency would be 9.1%.", "The onsets share the error of HSE06's gap. In our tests on 27 semiconductors to which it gave under 1 eV, HSE06 missed the measured gap by 0.2 eV on average.", "The remaining notes are on the crystal's structure and ground state.", "In r²SCAN, a gap as narrow as this crystal's is often half the real one, or less."]}, "run_times": {"this_property": ["HSE06 single point with band energies, 3 runs (20 atoms, 54 k-points): from 26 s (bands at 4 k-points) to 32 s (bands at 9 k-points) on 16 vCPUs (AMD EPYC), summing to 86 s.", "r²SCAN single point with independent-particle optics (20 atoms, 5×5×5 k-mesh, 119 bands, k·p interpolation between the k-points): 28 s on 4 vCPUs (AMD EPYC).", "r²SCAN single point with independent-particle optics (20 atoms, 5×5×5 k-mesh, 1 k-point for the optics, 27 empty bands): 10 s on 4 vCPUs (AMD EPYC).", "Together these used 25 vCPU-minutes."]}}